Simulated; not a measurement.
{"formula": "C18H26CuN4O8S2", "space_group": "P-1", "property": "relaxed structure and formation energy", "method": {"name": "r²SCAN+rVV10", "program": "dft", "known_error": "On molecular and organic crystals with hydrogen in our tests, none with a Hubbard U, it put 14 formation energies 0.1 eV per atom below their measured enthalpies, and made volumes 5% too small, on average. Its competing phases and elements may have used any of our builds. Put on one zero, their energies agreed within 0.13 meV per atom in nine of ten, but about one magnetic run in fifty ended in another state."}, "notes": ["The hull is built from a list of measured and predicted phases of these elements, in the same method. Most of those were relaxed by a learned potential and then loosely by DFT, which in a few left the potential's cell as it was.", "In our tests the cohesive energies of 22 transition metals missed by 0.4 eV per atom on average, and a compound carries its elements' errors in proportion.", "The formation energy leaves out zero-point energy, which matters with so much hydrogen, and in our tests those of compounds rich in N–H bonds lay 0.06 to 0.19 eV per atom below their measured enthalpies.", "An organic compound can lie far above the hull and still keep, since its bonds change only over high barriers.", "The groups are judged by their atoms' distances, and leave out bonds to metals.", "A label such as N1 counts that element's sites, in the structure's order.", "The formation energy is relative to N₂ molecules, H₂ molecules, fcc Cu, graphite, O₂ molecules and orthorhombic S₈.", "Our list of phases has no other structure of this formula, so none was compared.", "r²SCAN binds monovalent Cu in oxides too weakly against divalent Cu and the metal, by about 0.1 eV for each Cu atom in our test against measurement. So it makes Cu₂O unstable against CuO and Cu, though the real one is stable.", "Without a U, the gap in r²SCAN+rVV10 of a compound with moments on an open d shell can be several times too narrow.", "r²SCAN+rVV10 can choose the wrong magnetic order, or give one to a crystal that really has none."], "caution": "Some of these results are doubtful; see the notes after them.", "structure": {"cell": {"a": 6.855, "b": 8.364, "c": 9.419, "alpha": 86.9, "beta": 77.57, "gamma": 83.95}, "sites": [["N", "2i", 0.0182, 0.7746, 0.6172], ["N", "2i", 0.2832, 0.8876, 0.9793], ["H", "2i", -0.0223, 0.4725, 0.3367], ["H", "2i", 0.0465, 0.7824, 0.3914], ["H", "2i", 0.1186, 0.9775, 0.6751], ["H", "2i", 0.1663, 0.3863, 0.4309], ["H", "2i", 0.1721, 0.6243, 0.1257], ["H", "2i", 0.1932, 0.3531, 0.2431], ["H", "2i", 0.1938, 0.3523, 0.0243], ["H", "2i", 0.2161, 0.8949, 0.4558], ["H", "2i", 0.2561, 0.6835, 0.4551], ["H", "2i", 0.3158, 0.886, 0.0803], ["H", "2i", 0.3705, 0.966, 0.913], ["H", "2i", 0.4643, 0.8052, 0.7077], ["H", "2i", 0.483, 0.5374, 0.6073], ["Cu", "1a", 0, 0, 0], ["C", "2i", 0.0259, 0.8793, 0.7152], ["C", "2i", 0.0864, 0.3686, 0.3456], ["C", "2i", 0.1406, 0.7852, 0.471], ["C", "2i", 0.2441, 0.6023, 0.0134], ["C", "2i", 0.2558, 0.4516, 0.957], ["C", "2i", 0.3154, 0.7308, 0.9232], ["C", "2i", 0.3399, 0.4283, 0.8103], ["C", "2i", 0.4054, 0.7062, 0.7777], ["C", "2i", 0.4169, 0.5546, 0.7212], ["O", "2i", 0.0656, 0.1285, 0.1543], ["O", "2i", 0.1378, 0.1858, 0.8091], ["O", "2i", 0.3648, 0.259, 0.5828], ["O", "2i", 0.4978, 0.1294, 0.7857], ["S", "2i", 0.3362, 0.2368, 0.7399]], "relaxed_in": "r²SCAN+rVV10", "before_relaxation": {"source": "a measured one from the Crystallography Open Database", "space_group": "P-1", "cell": {"a": 7.117, "b": 8.449, "c": 9.529, "alpha": 87.03, "beta": 77.34, "gamma": 84.34}, "sites": [["N", "2i", 0.0231, 0.7824, 0.6178], ["N", "2i", 0.2723, 0.8882, 0.9825], ["H", "2i", 0.0058, 0.447, 0.3332], ["H", "2i", 0.0623, 0.7932, 0.4041], ["H", "2i", 0.117, 0.9625, 0.6868], ["H", "2i", 0.1532, 0.3697, 0.4229], ["H", "2i", 0.1829, 0.6203, 0.111], ["H", "2i", 0.1849, 0.3349, 0.259], ["H", "2i", 0.2065, 0.3695, 0.0187], ["H", "2i", 0.2127, 0.882, 0.461], ["H", "2i", 0.2329, 0.6957, 0.4587], ["H", "2i", 0.299, 0.882, 0.065], ["H", "2i", 0.34, 0.956, 0.929], ["H", "2i", 0.4492, 0.7902, 0.7262], ["H", "2i", 0.475, 0.5379, 0.6322], ["Cu", "1a", 0, 0, 0], ["C", "2i", 0.0352, 0.882, 0.7148], ["C", "2i", 0.0897, 0.3538, 0.3463], ["C", "2i", 0.1429, 0.7889, 0.4731], ["C", "2i", 0.239, 0.6042, 0.0145], ["C", "2i", 0.2533, 0.4543, 0.9595], ["C", "2i", 0.3081, 0.7306, 0.9261], ["C", "2i", 0.338, 0.4306, 0.8149], ["C", "2i", 0.3985, 0.7059, 0.7842], ["C", "2i", 0.414, 0.5548, 0.7277], ["O", "2i", 0.0561, 0.1234, 0.1565], ["O", "2i", 0.1468, 0.1878, 0.8104], ["O", "2i", 0.3703, 0.2621, 0.5908], ["O", "2i", 0.4907, 0.1369, 0.7932], ["S", "2i", 0.3378, 0.2403, 0.7451]]}}, "values": {"formation_energy_eV_per_atom": -0.352, "energy_above_hull_meV_per_atom": 191, "cohesive_energy_eV_per_atom": 4.62, "band_gap_eV": 1.38, "gap_is_direct": false, "least_direct_gap_eV": 1.67, "density_g_per_cm3": 1.76, "volume_Å3_per_atom": 8.88, "magnetic_order": "ferromagnetic", "kind_of_order_is_decided_in_this_method": false, "net_moment_μB_per_formula_unit": 1.0, "covalent_groups_of_non_metals_per_formula_unit": {"C3H7NO": 2, "C6H6NO3S": 2}, "dimensions_of_bonding": 1, "is_polar": false, "nearest_neighbours_Å": {"N–H": 1.02, "H–C": 1.08, "C–O": 1.26, "N–C": 1.32, "C–C": 1.38, "O–S": 1.45, "Cu–O": 2.01}, "neighbours": {"N1": "3 C (1 at 1.32 and 2 at 1.45 Å)", "N2": "2 H at 1.02 and 1.03 Å (108° apart), 1 C at 1.42 Å and 1 Cu at 2.04 Å (C–N–Cu 116°)", "H1, H2, H3, H4, H5, H6, H7, H8, H9, H12 and H13": "1 C at 1.08 to 1.10 Å", "H10 and H11": "1 N at 1.02 to 1.03 Å, facing 1 O at 1.92 to 1.97 Å (N–H···O 153 to 172°)", "Cu": "4 O (2 at 2.01 and 2 at 2.41 Å) and 2 N at 2.04 Å [CuO₄N₂ octahedron, uneven bonds, angles 86 to 94°]", "C1": "1 H at 1.09 Å, 1 O at 1.26 Å and 1 N at 1.32 Å (O–C–N 124°)", "C2 and C3": "3 H at 1.08 to 1.10 Å and 1 N at 1.45 Å", "C4, C5, C8 and C9": "1 H at 1.08 to 1.09 Å and 2 C at 1.38 to 1.40 Å (C–C–C 120°)", "C6": "2 C at 1.39 and 1.40 Å and 1 N at 1.42 Å", "C7": "2 C at 1.39 Å (120° apart) and 1 S at 1.77 Å", "O1": "1 C at 1.26 Å and 1 Cu at 2.01 Å (C–O–Cu 122°)", "O2": "1 S at 1.47 Å and 1 Cu at 2.41 Å (S–O–Cu 138°)", "O3 and O4": "1 S at 1.45 to 1.47 Å", "S": "3 O (1 at 1.45 and 2 at 1.47 Å) and 1 C at 1.77 Å"}, "lowest_mixture_of_other_formulas": [{"formula": "(NH4)2CO3·H2O", "space_group": "Pnma", "share_of_atoms": 0.288, "formation_energy_eV_per_atom": -0.855, "structure_is_from": "OQMD"}, {"formula": "C", "share_of_atoms": 0.288}, {"formula": "H2O", "space_group": "R-3", "share_of_atoms": 0.203, "formation_energy_eV_per_atom": -1.067, "structure_is_from": "the Materials Project"}, {"formula": "(NH4)2S", "space_group": "Fm-3m", "share_of_atoms": 0.186, "formation_energy_eV_per_atom": -0.377, "structure_is_from": "OQMD"}, {"formula": "CuS", "space_group": "R-3m", "share_of_atoms": 0.034, "formation_energy_eV_per_atom": -0.291, "structure_is_from": "our own calculations"}], "energy_above_that_mixture_meV_per_atom": 191}, "measured": ["Measured at 295 K: a = 7.117 Å, b = 8.449 Å, c = 9.529 Å, α = 87.03°, β = 77.34° and γ = 84.34° (Fu et al., Acta Crystallographica E, 2006; COD 2209772). The relaxed volume is 5.7% smaller. In the measured cell, the relaxed fractional coordinates put every atom but H within 0.13 Å of its measured place, and every H within 0.28 Å. A measured place of H is often rough, above all where it was found with X-rays, which hardly see H and put it too near the atom that it is bonded to."], "notes_on_the_results": {"notes": ["DFT reaches this structure both by itself and after a learned potential has taken the relaxation's first steps. No distortion of lower symmetry was looked for, except any that an order of spins or orbitals brings, so the crystal may be unstable against one.", "The lowest orders that were compared lie within 1 meV per magnetic atom of each other, so in this method the crystal would order only below about 10 K, if at all, unless other pairs of spins couple more strongly.", "Its volume ends 6% smaller than in the measured structure from which it began. The calculation leaves out thermal and zero-point expansion.", "Through its 2 N and 4 O, Cu shares corners with 2 S. Through its 3 O, S shares a corner with 1 Cu. That count leaves out C.", "The strongest bonds, judged by their lengths, form chains, and the shortest contact between those is H–O at 1.97 Å. Between atoms other than H it is N–O at 2.92 Å.", "The CuS in the mixture lies 8 meV per atom below a measured form, which is in space group P6_3/mmc (COD 9009723).", "The magnetic order is undecided, since the lowest states are too close to rank with confidence.", "The gap depends on the order: in r²SCAN+rVV10 and on the same k-points, another state, with opposed spins and no net moment, has a gap that is 0.08 eV wider.", "The band gap runs from the top of the valence bands at the zone-boundary point k = (0.5, 0.5, 0.5) in the majority spin to the bottom of the conduction bands at the zone-boundary point k = (0, 0, 0.5) in the other. The least direct gap within one spin lies at the zone-boundary point k = (0, 0.5, 0.5). Here k is in the reciprocal axes of the conventional cell."]}, "run_times": {"relaxation_and_ground_state": ["The learned potential PET-MAD, first guess at the structure, which DFT may not use (59 atoms): 53 s on 4 vCPUs (AMD EPYC).", "r²SCAN+rVV10 single point, 15 runs: from 8 s (59 atoms, 24 k-points, light settings) to 28 s (118 atoms, 16 k-points, spin-polarised, light settings) on 16 vCPUs (AMD EPYC), summing to 4.6 min.", "r²SCAN+rVV10 relaxation, 5 runs (spin-polarised): from 40 s (59 atoms, 12 k-points, 11 steps) to 2.0 min (118 atoms, 48 k-points, 2 steps) on 16 vCPUs (AMD EPYC), summing to 6.0 min.", "r²SCAN+rVV10 single point with band energies, 3 runs (59 atoms, 96 k-points, spin-polarised): from 50 s (bands at 15 k-points) to 83 s (bands at 85 k-points) on 16 vCPUs (AMD EPYC), summing to 3.4 min.", "Together these used 3.8 vCPU-hours."]}}